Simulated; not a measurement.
{"formula": "ScMgSn", "space_group": "P6_3/mmc", "property": "orbital make-up of the electronic states", "method": {"name": "r²SCAN, with Löwdin's projections of the states", "program": "our DFT code", "known_error": "In our tests on 61 crystals, our DFT code and VASP agreed within 0.05 eV on a centre and 1 point on a share nine times in ten, but another choice of orbitals often changes a share by 10 to 60% of itself, and typically moves a centre by 0.1 eV, or by 0.3 for an early metal's d and 0.7 for a metal's p."}, "notes": ["Our DFT code projects the states on free atoms' orbitals, made orthogonal by Löwdin's method, and our own script averages over energy, so counts and shares are approximate.", "A shell's centre is the mean energy of the middle 80% of its filled states, over all its element's atoms, and its marks are the means around their 10% and 90% points. Its count includes its share of the bonds, so a formally empty shell has one too.", "Energies are from the Fermi level, and states are counted down to −17 eV. A shell may have gaps between its marks, so its centre is a mean and needn't be a level. Weight in a distant band can pull a mark far out, and the centre too.", "Densities of states are of both spins, and are converged to about 5%, except beside narrow peaks and in dips. Those at the Fermi level are averaged over about 0.1 eV, so beside a steep edge they take in its tail.", "The rest of the states lies in shells that aren't named, such as most elements' outer s, or in no orbital, as between the atoms. Most metals' empty p shells aren't projected on, so their neighbours' counts and shares take in part of that weight.", "The d shell of Sc is wide enough to take in part of the neighbours' states, so its weight in the filled states and at the Fermi level can be too high.", "These states are calculated without spin–orbit coupling, which would split Sn 5p."], "caution": "The crystal's structure or ground state is in some doubt; see the notes after the results.", "values": {"filled_shells": {"Sc 3d": {"electrons_per_atom": 2.0, "centre_eV": -1.74, "lower_mark_eV": -5.1, "upper_mark_eV": -0.2}, "Sn 5s": {"electrons_per_atom": 1.5, "centre_eV": -8.25, "lower_mark_eV": -9.3, "upper_mark_eV": -5.2}, "Sn 5p": {"electrons_per_atom": 3.8, "centre_eV": -3.04, "lower_mark_eV": -5.0, "upper_mark_eV": -1.4}}, "states_at_the_fermi_level_per_eV_per_atom": 0.42, "mean_states_per_eV_per_atom_in_ranges_from_the_fermi_level": {"−1.5 to 0 eV": 0.4, "−0.3 to 0 eV": 0.38, "0 to 0.3 eV": 0.48, "0 to 1.5 eV": 0.85}, "shares_at_the_fermi_level_percent": {"Sc 3d": 73, "Sn 5p": 8, "Sn 5s": 1, "the rest": 18}, "states_at_the_fermi_level_per_eV_per_atom_of_its_element": {"Sc 3d": 0.91, "Sn 5s": 0.007, "Sn 5p": 0.1}}, "structure": {"cell": {"a": 4.839, "c": 6.491}, "sites": [["Sc", "2a", 0, 0, 0], ["Mg", "2c", "1/3", "2/3", 0.25], ["Sn", "2d", "1/3", "2/3", 0.75]], "relaxed_in": "r²SCAN", "starting_structure": "a calculated one from the Alexandria database"}, "ground_state": {"method": "r²SCAN", "program": "our DFT code", "energy_above_hull_meV_per_atom": 60, "magnetic_order": "none"}, "notes_on_the_results": {"notes": ["Within 1.5 eV of the Fermi level the density of states, per eV and atom and averaged over about 0.1 eV, is highest (1.28) at +0.75 eV. Within 1.5 eV of the Fermi level it is lowest (0.28) at −0.90 eV.", "The remaining notes are on the crystal's structure and ground state.", "The crystal lies 60 meV per atom above another structure of this formula, one from our own calculations in space group I4/mmm."]}, "run_times": {"this_property": ["Our DFT code, r²SCAN single point with density of states (6 atoms, 486 k-points, 2,560-point k-mesh for the density of states): 38 s on 4 vCPUs (Intel Xeon)."]}}